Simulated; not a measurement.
{"series": "Splitting the dimer of B(NH2)Z2, in the gas", "what_changes": "the ligand Z", "about": "These values are gathered from the members' own records, and the series may have further members that aren't given here. A pair of members is compared in the methods that have both. The methods disagree on it if two put it in opposite orders, each by more than any stated margin, and it's otherwise too close to tell if one is within that margin. Signs are counted likewise. A percentage is null where the mean size is within the margin. Agreement between methods doesn't show that they're right.", "quantities": [{"quantity": "the reaction's enthalpy at 298 K, in kJ/mol", "methods_and_checks": ["Single points, in Gaussian bases, on PBE0-D3(BJ) structures, with shared vibrational and spin–orbit terms. CCSD(T) is in a triple-zeta basis, with MP2's correction to quadruple zeta. A member may never have been made. The check that follows covers only the members that are marked as within it. On 20 measured enthalpies of splitting dimers (halides of Li, Na, K, Al, Ga, In, Sn and Fe, and Al2Me6), ωB97M-V is off by a mean of 5 kJ/mol (3.1%), and passes the marks that were set beforehand."], "members": [{"member": "BH2(NH2) (Z = H)", "note": "The dimer is bridged by 2 NH2.", "ωB97M-V": 65.0, "PBE0-D3(BJ)": 81.9, "r²SCAN-D4": 68.8, "ωB97M(2)": 66.4, "CCSD(T)": 66.3}, {"member": "BMe2(NH2) (Z = Me)", "note": "The dimer is bridged by 2 NH2.", "ωB97M-V": 43.6, "PBE0-D3(BJ)": 53.8, "r²SCAN-D4": 41.7, "ωB97M(2)": 46.1, "CCSD(T)": 49.4}, {"member": "BCl2(NH2) (Z = Cl)", "note": "The dimer is bridged by 2 NH2.", "ωB97M-V": 66.5, "PBE0-D3(BJ)": 74.9, "r²SCAN-D4": 59.0, "ωB97M(2)": 68.4, "CCSD(T)": 69.6}], "agreement": {"margin": 4.0, "all methods": {"on_each_member's_sign": {"agree": 3, "disagree": 0}, "on_each_pair's_order": {"agree": 2, "disagree": 0, "too_close_to_tell": 1}}, "PBE0-D3(BJ) against ωB97M-V": {"on_each_member's_sign": {"agree": 3, "disagree": 0}, "on_each_pair's_order": {"agree": 2, "disagree": 0, "too_close_to_tell": 1}, "mean_difference": 11.8, "mean_absolute_difference_as_percent_of_the_mean_size": 20.3, "mean_absolute_difference_in_changes_between_members_as_percent_of_their_mean_size": 37.1}, "r²SCAN-D4 against ωB97M-V": {"on_each_member's_sign": {"agree": 3, "disagree": 0}, "on_each_pair's_order": {"agree": 2, "disagree": 0, "too_close_to_tell": 1}, "mean_difference": -1.87, "mean_absolute_difference_as_percent_of_the_mean_size": 7.5, "mean_absolute_difference_in_changes_between_members_as_percent_of_their_mean_size": 49.3}, "ωB97M(2) against ωB97M-V": {"on_each_member's_sign": {"agree": 3, "disagree": 0}, "on_each_pair's_order": {"agree": 2, "disagree": 0, "too_close_to_tell": 1}, "mean_difference": 1.93, "mean_absolute_difference_as_percent_of_the_mean_size": 3.3, "mean_absolute_difference_in_changes_between_members_as_percent_of_their_mean_size": 4.8}, "CCSD(T) against ωB97M-V": {"on_each_member's_sign": {"agree": 3, "disagree": 0}, "on_each_pair's_order": {"agree": 2, "disagree": 0, "too_close_to_tell": 1}, "mean_difference": 3.4, "mean_absolute_difference_as_percent_of_the_mean_size": 5.8, "mean_absolute_difference_in_changes_between_members_as_percent_of_their_mean_size": 19.7}}}]}